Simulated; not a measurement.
{"formula": "TbCuS2", "space_group": "P2_1/c", "property": "electronic permittivity and Born charges", "method": {"name": "HSE06 perturbation theory, with the ions held, on the structure from r²SCAN", "program": "our DFT code", "known_error": "In our tests of HSE06 on 19 crystals without moments, the electronic permittivity was typically 2% from the measured one, and at worst 35% too low, but no tested crystal had 4f in the core."}, "notes": ["The indices and the reflectance, at normal incidence, hold well below the gap and above the vibrations, and the polarisability is by Clausius and Mossotti's relation. A single permittivity is a mean over directions, and the single index and the reflectance follow from the mean electronic permittivity. The principal indices are listed lowest first, and the birefringence is their spread.", "Tensors have x along a and y in the plane of a and b, and a Born tensor is that of the atom at its site's listed position, with a row for each direction of the field. An element's sites are numbered in the structure's order.", "The structure's stability wasn't tested in HSE06.", "The remaining notes are on the crystal's structure and ground state.", "Tb is calculated as trivalent, with its 4f electrons held in the core, so their moment and levels are left out. Its PAW file is pslibrary's, regenerated with an added f projector that was set by agreement with VASP.", "r²SCAN puts Cu's and Ag's filled d levels too high, so such a compound's gap is typically 0.6 to 1.1 eV too narrow, and can close."], "caution": "Some of these results are doubtful; see the notes after them.", "structure": {"cell": {"a": 6.382, "b": 7.006, "c": 6.731, "beta": 97.46}, "sites": [["Tb", "4e", 0.1932, 0.0492, 0.3019], ["Cu", "4e", 0.4174, 0.6574, 0.4459], ["S", "4e", 0.0762, 0.7266, 0.4975], ["S", "4e", 0.4108, 0.115, 0.7198]], "relaxed_in": "r²SCAN", "starting_structure": "a measured one from the Crystallography Open Database"}, "values": {"electronic_permittivity": 7.58, "refractive_index": 2.75, "principal_refractive_indices": [2.693, 2.781, 2.785], "birefringence": 0.092, "reflectance_below_the_gap": 0.218, "electronic_polarisability_Å3_per_formula_unit": 12.2, "electronic_permittivity_tensor": [[7.26, 0, -0.08], [0, 7.75, 0], [-0.08, 0, 7.72]], "born_charges_e": [{"site": "Tb", "mean": 4.13, "tensor": [[4.06, -0.17, 0.01], [-0.2, 4.45, -0.02], [0.05, 0.2, 3.89]]}, {"site": "Cu", "mean": 0.72, "tensor": [[0.49, 0, 0.04], [0.03, 0.67, 0.24], [0.03, 0.18, 0.99]]}, {"site": "S1", "mean": -2.44, "tensor": [[-2.3, 0.1, 0.14], [0.05, -2.69, 0.15], [0.02, 0.26, -2.34]]}, {"site": "S2", "mean": -2.41, "tensor": [[-2.24, 0.41, -0.18], [0.64, -2.43, -0.01], [-0.11, -0.09, -2.55]]}]}, "ground_state": {"method": "r²SCAN", "program": "our DFT code", "energy_above_hull_meV_per_atom": 0, "magnetic_order_without_4f_moments": "none"}, "notes_on_the_results": {"notes": ["The field's k-mesh was a little too coarse. So HSE06's response is corrected by two thirds of the change that r²SCAN shows from that mesh to a converged one, since HSE06's electronic permittivity changed by about that share in our tests. Uncorrected, the mean electronic permittivity is 7.46.", "Where the gap without exact exchange is narrow or closed, as it is here, HSE06's electronic permittivity can be far off.", "The remaining notes are on the crystal's structure and ground state.", "Learned potentials relaxed some other structures of this formula and put them higher, and DFT didn't calculate them, so one may still be lower."]}, "run_times": {"this_property": ["Our DFT code, HSE06 single point (16 atoms, 36 k-points): 89 s on 16 vCPUs (AMD EPYC).", "Our DFT code, HSE06 DFPT permittivity and Born charges with their ground state (16 atoms, 36 k-points): 19 min on 32 vCPUs (AMD EPYC).", "Our DFT code, r²SCAN DFPT permittivity and Born charges with their ground state, 2 runs (16 atoms): 1.7 min (36 k-points) and 7.5 min (90 k-points, 384-point k-mesh for the field's response in a reduced basis) on 16 vCPUs (AMD EPYC).", "Together these used 13 vCPU-hours."]}}